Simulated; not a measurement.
{"material": "amorphous Hf₀.₈Be₀.₂O₁.₈ on Si", "family": "amorphous insulators on silicon, germanium and other cubic channels", "design": {"channel": "Si", "host": "Hf", "guest": "Be", "share": 0.2, "nitrogen": 0}, "what": "one periodic stack of amorphous Hf₀.₈Be₀.₂O₁.₈ and Si(001), with two interfaces", "formula": "Be8Hf32O88Si88", "method": "A stack is periodic, with two abrupt interfaces on Si(001), and has no native oxide, interlayer, hydrogen or fixed charge. The insulator has just enough extra anions to take the electrons of the faces' cut bonds. The insulator was melted and quenched between the faces by the learned potential PET-MAD, with every mass set to 25 u, under restraints that keep the channel whole, its back bonds free of anions, the anions apart and the film unpolarised. Then r²SCAN relaxed it for up to about eight steps at one k-point, with the channel's inner planes held, and lined up the two sides by the potentials at their atoms. The insulator's edges are medians over 6 cells of the glass alone, which PET-MAD quenched and r²SCAN relaxed. They are from PBE0 with 1/ε∞ of exact exchange, in one snapshot of PET-MAD's zero-point and 300 K vibrations. The channel's edges are HSE06's at r²SCAN's lattice, with the valence edge raised as spin–orbit coupling raises r²SCAN's. The code is our DFT code, but for the channel's lattice and spin–orbit shift and the glass's ε∞, which are VASP's.", "check_against_measurements": {"summary": "This method failed its check, against internal photoemission from one group on 12 channels and photoemission from seven groups on silicon. Between channels, a change in the insulator's conduction edge over the channel's valence edge was 0.68 eV off (root mean square), where 0.5 was allowed and predicting no change gives 0.70. A change of insulator was 0.69 eV off for electrons, against 0.64, and 0.87 for holes, against 0.92. Without silica, both were about twice as far off as predicting no change. Against internal photoemission, the conduction edges of insulators other than silica lay 0.5 eV too low on silicon, on average, and 0.5 eV too high on germanium. Barriers for holes were 0.7 eV too high on average, and Al₂O₃'s and HfO₂'s on silicon 0.9 to 2.3 eV too high. Nine of the alloy channels weren't compared, SiGe among them. The channel's gap, which the barrier for electrons subtracts, is unchecked, as are the density, the permittivity and the bonds.", "properties": {}}, "caveats": ["The potential feels no long-range field, and it sets where the ions near the interface end up, and so the interface's dipole. Melting eight pairs again in r²SCAN moved their mean barriers by up to 0.7 eV, and the standard errors leave that out.", "A stack has a gap if r²SCAN gives it over 0.3 eV at its one k-point. The others are averaged in, and the mean is unsound if they are the majority.", "By our own rule, a cell is partly crystallised if its cations' strongest Bragg peak is over half a perfect crystal's. Glassy ones have 0.15 to 0.4 of it, and some lie between.", "The hybrid's gaps of these glasses can miss those of real films by about 2 eV either way. Silica's is 9.9 eV against a measured 8.9 (Afanas'ev and Stesmans, 2000)."], "against_photoemission": "This very pair wasn't compared. In the check's HfO₂ on Si, the insulator's conduction edge over the channel's valence edge is 0.65 eV below the median of 3 series of measurements (whose values span 0.1 eV), and the barrier for holes is 1.12 eV above the median of 6 series of measurements (whose values span 0.6 eV). In the check's Hf₀.₉Si₀.₁O₂ on Si, the insulator's conduction edge over the channel's valence edge is 0.25 eV below one group's measured value, and the barrier for holes is 0.63 eV above one group's measured value. This design may miss by another amount.", "this_stack": {"electron_barrier_ev": 1.468, "hole_barrier_ev": 3.677, "r2scan_gap_at_one_k_point_ev": 1.278}, "mean_of_all_stacks": {"electron_barrier_ev": 1.493, "hole_barrier_ev": 3.652, "percent_with_a_gap": 100.0}, "partly_crystallised": false, "strongest_bragg_peak_of_the_cations": 0.263, "mean_atom_of_the_channel_faces": {"bonds_to_insulator_anions": 2.0, "bonds_to_insulator_cations": 0.0, "bonds_along_the_face": 0.0, "share_with_under_four_bonds": 0.0}, "largest_force_left_ev_angstrom": 0.106, "quench_ps": 14.7, "structure_from_learned_potential": {"lattice_angstrom": [[10.88, 0.0, 0.0], [0.0, 10.88, 0.0], [0.0, 0.0, 29.905]], "sites_fractional": [["Si", 0.0163, 0.0231, 0.4595], ["Si", 0.2294, 0.2249, 0.4565], ["Si", 0.0219, 0.5113, 0.4552], ["Si", 0.2309, 0.7175, 0.4614], ["Si", 0.5205, 0.021, 0.4539], ["Si", 0.7292, 0.2322, 0.4523], ["Si", 0.5078, 0.5295, 0.4562], ["Si", 0.7247, 0.7295, 0.4551], ["Si", 0.1279, 0.3706, 0.4099], ["Si", 0.3724, 0.1228, 0.4098], ["Si", 0.1258, 0.8736, 0.4166], ["Si", 0.3697, 0.6284, 0.4092], ["Si", 0.6162, 0.3782, 0.4117], ["Si", 0.8786, 0.1258, 0.4103], ["Si", 0.6275, 0.877, 0.4094], ["Si", 0.8752, 0.6231, 0.4122], ["Si", 0.9993, 0.2522, 0.3639], ["Si", 0.2486, 0.9937, 0.3658], ["Si", 0.9999, 0.7519, 0.3669], ["Si", 0.2502, 0.4977, 0.3641], ["Si", 0.4965, 0.2506, 0.3646], ["Si", 0.7529, 0.0008, 0.3642], ["Si", 0.4985, 0.7531, 0.3643], ["Si", 0.7495, 0.499, 0.3656], ["Si", 0.125, 0.125, 0.3183], ["Si", 0.375, 0.375, 0.3183], ["Si", 0.125, 0.625, 0.3183], ["Si", 0.375, 0.875, 0.3183], ["Si", 0.625, 0.125, 0.3183], ["Si", 0.875, 0.375, 0.3183], ["Si", 0.625, 0.625, 0.3183], ["Si", 0.875, 0.875, 0.3183], ["Si", 0.0, 0.0, 0.2729], ["Si", 0.25, 0.25, 0.2729], ["Si", 0.0, 0.5, 0.2729], ["Si", 0.25, 0.75, 0.2729], ["Si", 0.5, 0.0, 0.2729], ["Si", 0.75, 0.25, 0.2729], ["Si", 0.5, 0.5, 0.2729], ["Si", 0.75, 0.75, 0.2729], ["Si", 0.125, 0.375, 0.2274], ["Si", 0.375, 0.125, 0.2274], ["Si", 0.125, 0.875, 0.2274], ["Si", 0.375, 0.625, 0.2274], ["Si", 0.625, 0.375, 0.2274], ["Si", 0.875, 0.125, 0.2274], ["Si", 0.625, 0.875, 0.2274], ["Si", 0.875, 0.625, 0.2274], ["Si", 0.0, 0.25, 0.1819], ["Si", 0.25, 0.0, 0.1819], ["Si", 0.0, 0.75, 0.1819], ["Si", 0.25, 0.5, 0.1819], ["Si", 0.5, 0.25, 0.1819], ["Si", 0.75, 0.0, 0.1819], ["Si", 0.5, 0.75, 0.1819], ["Si", 0.75, 0.5, 0.1819], ["Si", 0.125, 0.125, 0.1364], ["Si", 0.375, 0.375, 0.1364], ["Si", 0.125, 0.625, 0.1364], ["Si", 0.375, 0.875, 0.1364], ["Si", 0.625, 0.125, 0.1364], ["Si", 0.875, 0.375, 0.1364], ["Si", 0.625, 0.625, 0.1364], ["Si", 0.875, 0.875, 0.1364], ["Si", 0.001, 0.9995, 0.0894], ["Si", 0.2476, 0.2526, 0.09], ["Si", 0.0036, 0.5005, 0.0896], ["Si", 0.2484, 0.751, 0.0887], ["Si", 0.5034, 0.9994, 0.091], ["Si", 0.7479, 0.2474, 0.0917], ["Si", 0.5032, 0.5011, 0.0906], ["Si", 0.7476, 0.7496, 0.0899], ["Si", 0.1287, 0.3793, 0.041], ["Si", 0.3783, 0.1264, 0.0477], ["Si", 0.1255, 0.8785, 0.0409], ["Si", 0.3829, 0.6286, 0.0442], ["Si", 0.6267, 0.3716, 0.0459], ["Si", 0.869, 0.1233, 0.0455], ["Si", 0.6282, 0.8793, 0.0429], ["Si", 0.8748, 0.6246, 0.0454], ["Si", 0.9748, 0.2667, 0.0025], ["Si", 0.2751, 0.994, 0.9992], ["Si", 0.9771, 0.7664, 0.9987], ["Si", 0.2887, 0.481, 0.9976], ["Si", 0.4855, 0.2618, 0.0007], ["Si", 0.7728, 0.9785, 0.9954], ["Si", 0.4792, 0.7838, 0.9979], ["Si", 0.7721, 0.4749, 0.0017], ["O", 0.5003, 0.0184, 0.7958], ["Hf", 0.6353, 0.8318, 0.8793], ["O", 0.6686, 0.1376, 0.5702], ["Hf", 0.449, 0.8335, 0.6517], ["Hf", 0.2119, 0.7338, 0.8293], ["Be", 0.8409, 0.8971, 0.5237], ["Be", 0.4171, 0.3465, 0.5138], ["O", 0.0143, 0.1291, 0.7381], ["O", 0.73, 0.3758, 0.6033], ["O", 0.1239, 0.6147, 0.4707], ["Hf", 0.9494, 0.7393, 0.7698], ["O", 0.0898, 0.3258, 0.8954], ["O", 0.2477, 0.4224, 0.6669], ["O", 0.6538, 0.3309, 0.7641], ["O", 0.7592, 0.5292, 0.7109], ["Hf", 0.6322, 0.2304, 0.7096], ["Be", 0.5111, 0.7607, 0.77], ["Hf", 0.1229, 0.1261, 0.9116], ["O", 0.5192, 0.7463, 0.946], ["O", 0.0137, 0.1864, 0.9598], ["O", 0.8792, 0.3758, 0.9876], ["O", 0.5141, 0.9849, 0.8887], ["O", 0.7676, 0.2672, 0.9027], ["Hf", 0.1397, 0.3737, 0.6169], ["O", 0.3288, 0.9681, 0.6763], ["O", 0.7887, 0.8912, 0.5728], ["O", 0.7663, 0.572, 0.543], ["O", 0.3658, 0.6305, 0.8571], ["O", 0.2472, 0.9901, 0.5657], ["O", 0.8202, 0.8014, 0.8869], ["Hf", 0.3829, 0.8771, 0.549], ["O", 0.3711, 0.883, 0.9881], ["O", 0.7734, 0.3808, 0.8294], ["Be", 0.6386, 0.3148, 0.8159], ["Hf", 0.2876, 0.0789, 0.62], ["O", 0.8887, 0.9221, 0.7891], ["O", 0.5285, 0.2909, 0.5368], ["O", 0.8872, 0.4973, 0.8903], ["O", 0.9655, 0.4421, 0.4981], ["O", 0.8682, 0.0641, 0.6462], ["O", 0.3799, 0.3636, 0.9884], ["Hf", 0.149, 0.4854, 0.7257], ["Hf", 0.1209, 0.1743, 0.7892], ["O", 0.2331, 0.1524, 0.854], ["Hf", 0.8387, 0.4139, 0.545], ["O", 0.3406, 0.7433, 0.6053], ["O", 0.124, 0.598, 0.8701], ["O", 0.4364, 0.4935, 0.5041], ["Hf", 0.7184, 0.5116, 0.7777], ["Hf", 0.7042, 0.721, 0.5729], ["Be", 0.2571, 0.7168, 0.7431], ["O", 0.4381, 0.1946, 0.7249], ["O", 0.5559, 0.2361, 0.8509], ["O", 0.6239, 0.6418, 0.8819], ["O", 0.6159, 0.6293, 0.4663], ["O", 0.7681, 0.63, 0.6337], ["O", 0.1441, 0.7766, 0.7666], ["O", 0.2978, 0.7366, 0.511], ["O", 0.0188, 0.3844, 0.6768], ["Hf", 0.6957, 0.4734, 0.8915], ["Hf", 0.4192, 0.4983, 0.673], ["O", 0.2843, 0.8813, 0.8543], ["O", 0.4631, 0.96, 0.4983], ["Hf", 0.9152, 0.9493, 0.8558], ["O", 0.216, 0.5396, 0.7906], ["O", 0.5742, 0.6244, 0.759], ["O", 0.124, 0.1847, 0.6339], ["Hf", 0.5532, 0.2845, 0.6056], ["O", 0.759, 0.2807, 0.5038], ["Hf", 0.4069, 0.0202, 0.7388], ["Hf", 0.7019, 0.9387, 0.7784], ["Hf", 0.6349, 0.1343, 0.9052], ["Hf", 0.4162, 0.5374, 0.7948], ["O", 0.5987, 0.1407, 0.6499], ["O", 0.2914, 0.55, 0.9485], ["O", 0.2208, 0.4883, 0.5746], ["O", 0.9627, 0.4183, 0.5971], ["O", 0.5404, 0.2006, 0.9553], ["O", 0.6245, 0.1269, 0.4732], ["Hf", 0.1784, 0.4308, 0.8499], ["Hf", 0.8355, 0.447, 0.653], ["O", 0.8757, 0.8723, 0.9871], ["O", 0.5713, 0.4623, 0.825], ["O", 0.9394, 0.9709, 0.5011], ["O", 0.3532, 0.3874, 0.8376], ["O", 0.8467, 0.6218, 0.8043], ["O", 0.8066, 0.2838, 0.6858], ["Hf", 0.6833, 0.6963, 0.6902], ["O", 0.5146, 0.8564, 0.7258], ["O", 0.3671, 0.7252, 0.7787], ["O", 0.2626, 0.0478, 0.7774], ["O", 0.2677, 0.6232, 0.7054], ["O", 0.708, 0.5201, 0.9558], ["O", 0.0118, 0.7005, 0.9515], ["O", 0.7645, 0.789, 0.503], ["O", 0.0205, 0.7837, 0.8387], ["Hf", 0.9194, 0.3091, 0.8655], ["O", 0.3026, 0.2845, 0.4973], ["O", 0.5295, 0.7278, 0.557], ["O", 0.4014, 0.4321, 0.7393], ["O", 0.6424, 0.8426, 0.6427], ["O", 0.975, 0.1374, 0.8431], ["O", 0.5083, 0.6586, 0.6702], ["O", 0.2102, 0.2976, 0.7495], ["Be", 0.4778, 0.3572, 0.8611], ["O", 0.4582, 0.4799, 0.6045], ["Hf", 0.9683, 0.1849, 0.6791], ["Hf", 0.3686, 0.5901, 0.5635], ["Be", 0.6351, 0.1992, 0.5254], ["O", 0.5127, 0.4282, 0.9062], ["O", 0.3714, 0.2316, 0.6093], ["Hf", 0.3753, 0.0306, 0.8448], ["O", 0.7234, 0.011, 0.9451], ["O", 0.2507, 0.0653, 0.9522], ["O", 0.1227, 0.1257, 0.4728], ["O", 0.0492, 0.3498, 0.8112], ["O", 0.0398, 0.9711, 0.9027], ["O", 0.5528, 0.3708, 0.6706], ["O", 0.7801, 0.7924, 0.7352], ["Be", 0.3493, 0.299, 0.7394], ["Hf", 0.7128, 0.0178, 0.6178], ["O", 0.0088, 0.5984, 0.7304], ["Hf", 0.4431, 0.5962, 0.9145], ["Hf", 0.9569, 0.6653, 0.8908], ["O", 0.4604, 0.9633, 0.6032], ["O", 0.7293, 0.9978, 0.8491], ["O", 0.5985, 0.8092, 0.8139], ["O", 0.6812, 0.0688, 0.735]]}, "structure_after_r2scan": {"lattice_angstrom": [[10.88, 0.0, 0.0], [0.0, 10.88, 0.0], [0.0, 0.0, 29.905]], "sites_fractional": [["Si", 0.0165, 0.0246, 0.459], ["Si", 0.2296, 0.2252, 0.4562], ["Si", 0.0227, 0.5124, 0.4543], ["Si", 0.2312, 0.7163, 0.4603], ["Si", 0.5209, 0.0207, 0.4531], ["Si", 0.7295, 0.2314, 0.4517], ["Si", 0.5097, 0.5294, 0.4553], ["Si", 0.7253, 0.7286, 0.4545], ["Si", 0.1285, 0.371, 0.4099], ["Si", 0.3722, 0.1227, 0.4099], ["Si", 0.1266, 0.8742, 0.4169], ["Si", 0.3704, 0.6278, 0.4087], ["Si", 0.6169, 0.3774, 0.4115], ["Si", 0.8792, 0.1261, 0.4098], ["Si", 0.628, 0.8768, 0.4093], ["Si", 0.8754, 0.6232, 0.412], ["Si", 0.0, 0.2527, 0.3636], ["Si", 0.2486, 0.9938, 0.3655], ["Si", 0.0008, 0.7523, 0.3666], ["Si", 0.2501, 0.4974, 0.3636], ["Si", 0.4963, 0.25, 0.3643], ["Si", 0.753, 0.001, 0.3638], ["Si", 0.4989, 0.753, 0.3639], ["Si", 0.7497, 0.4991, 0.3652], ["Si", 0.125, 0.125, 0.3183], ["Si", 0.375, 0.375, 0.3183], ["Si", 0.125, 0.625, 0.3183], ["Si", 0.375, 0.875, 0.3183], ["Si", 0.625, 0.125, 0.3183], ["Si", 0.875, 0.375, 0.3183], ["Si", 0.625, 0.625, 0.3183], ["Si", 0.875, 0.875, 0.3183], ["Si", 0.0, 0.0, 0.2729], ["Si", 0.25, 0.25, 0.2729], ["Si", 0.0, 0.5, 0.2729], ["Si", 0.25, 0.75, 0.2729], ["Si", 0.5, 0.0, 0.2729], ["Si", 0.75, 0.25, 0.2729], ["Si", 0.5, 0.5, 0.2729], ["Si", 0.75, 0.75, 0.2729], ["Si", 0.125, 0.375, 0.2274], ["Si", 0.375, 0.125, 0.2274], ["Si", 0.125, 0.875, 0.2274], ["Si", 0.375, 0.625, 0.2274], ["Si", 0.625, 0.375, 0.2274], ["Si", 0.875, 0.125, 0.2274], ["Si", 0.625, 0.875, 0.2274], ["Si", 0.875, 0.625, 0.2274], ["Si", 0.0, 0.25, 0.1819], ["Si", 0.25, 0.0, 0.1819], ["Si", 0.0, 0.75, 0.1819], ["Si", 0.25, 0.5, 0.1819], ["Si", 0.5, 0.25, 0.1819], ["Si", 0.75, 0.0, 0.1819], ["Si", 0.5, 0.75, 0.1819], ["Si", 0.75, 0.5, 0.1819], ["Si", 0.125, 0.125, 0.1364], ["Si", 0.375, 0.375, 0.1364], ["Si", 0.125, 0.625, 0.1364], ["Si", 0.375, 0.875, 0.1364], ["Si", 0.625, 0.125, 0.1364], ["Si", 0.875, 0.375, 0.1364], ["Si", 0.625, 0.625, 0.1364], ["Si", 0.875, 0.875, 0.1364], ["Si", 0.0003, 0.9993, 0.0895], ["Si", 0.2474, 0.253, 0.0899], ["Si", 0.0038, 0.499, 0.0891], ["Si", 0.2493, 0.7502, 0.0888], ["Si", 0.5035, 0.9989, 0.0913], ["Si", 0.7491, 0.2463, 0.0916], ["Si", 0.5023, 0.5014, 0.0906], ["Si", 0.7477, 0.7496, 0.0901], ["Si", 0.1273, 0.3761, 0.0394], ["Si", 0.3784, 0.1258, 0.0483], ["Si", 0.1244, 0.8763, 0.0416], ["Si", 0.3822, 0.6282, 0.0433], ["Si", 0.6254, 0.3704, 0.0465], ["Si", 0.8696, 0.1223, 0.0446], ["Si", 0.6264, 0.8781, 0.0428], ["Si", 0.8737, 0.6242, 0.0453], ["Si", 0.9708, 0.2656, 0.0001], ["Si", 0.2726, 0.9932, 0.0014], ["Si", 0.9761, 0.7658, 0.9992], ["Si", 0.2884, 0.4786, 0.9976], ["Si", 0.4857, 0.2601, 0.0014], ["Si", 0.7715, 0.977, 0.9959], ["Si", 0.477, 0.7854, 0.9972], ["Si", 0.7684, 0.4752, 0.0028], ["O", 0.503, 0.0144, 0.7954], ["Hf", 0.6362, 0.8298, 0.88], ["O", 0.6691, 0.1355, 0.5695], ["Hf", 0.4512, 0.83, 0.6505], ["Hf", 0.2129, 0.7319, 0.8281], ["Be", 0.8425, 0.8978, 0.523], ["Be", 0.4189, 0.3449, 0.5124], ["O", 0.0167, 0.133, 0.7379], ["O", 0.7304, 0.3758, 0.6028], ["O", 0.1239, 0.6151, 0.4715], ["Hf", 0.9512, 0.7402, 0.7691], ["O", 0.0976, 0.3291, 0.8951], ["O", 0.2496, 0.4212, 0.6659], ["O", 0.662, 0.3297, 0.7636], ["O", 0.7612, 0.5286, 0.71], ["Hf", 0.6353, 0.231, 0.7088], ["Be", 0.5143, 0.7599, 0.7696], ["Hf", 0.1214, 0.1251, 0.9115], ["O", 0.5182, 0.7485, 0.945], ["O", 0.9968, 0.1925, 0.9537], ["O", 0.8756, 0.3774, 0.988], ["O", 0.5142, 0.9858, 0.8879], ["O", 0.7668, 0.2703, 0.9029], ["Hf", 0.1418, 0.3692, 0.6164], ["O", 0.3334, 0.9651, 0.6761], ["O", 0.7917, 0.8921, 0.5723], ["O", 0.7679, 0.5699, 0.5426], ["O", 0.3638, 0.6233, 0.8567], ["O", 0.2476, 0.9857, 0.5659], ["O", 0.8209, 0.8005, 0.8862], ["Hf", 0.3847, 0.8759, 0.5479], ["O", 0.3693, 0.8853, 0.987], ["O", 0.7792, 0.3812, 0.8294], ["Be", 0.6457, 0.3149, 0.8156], ["Hf", 0.2897, 0.0748, 0.6195], ["O", 0.8891, 0.9226, 0.7889], ["O", 0.5291, 0.2889, 0.5361], ["O", 0.888, 0.4989, 0.8914], ["O", 0.9662, 0.4426, 0.4974], ["O", 0.8688, 0.0647, 0.6463], ["O", 0.3805, 0.3617, 0.9883], ["Hf", 0.1524, 0.4856, 0.7247], ["Hf", 0.1232, 0.176, 0.7892], ["O", 0.2339, 0.1476, 0.8544], ["Hf", 0.8408, 0.4123, 0.5436], ["O", 0.3436, 0.7393, 0.6047], ["O", 0.1242, 0.5986, 0.8691], ["O", 0.4377, 0.492, 0.5033], ["Hf", 0.7226, 0.5108, 0.777], ["Hf", 0.7084, 0.7211, 0.5711], ["Be", 0.2599, 0.7165, 0.7423], ["O", 0.4416, 0.1958, 0.7255], ["O", 0.5614, 0.2368, 0.85], ["O", 0.6239, 0.6405, 0.8823], ["O", 0.6162, 0.6298, 0.4673], ["O", 0.7725, 0.6311, 0.6328], ["O", 0.1468, 0.7763, 0.7655], ["O", 0.2998, 0.7346, 0.5103], ["O", 0.0218, 0.3838, 0.6756], ["Hf", 0.6964, 0.4702, 0.8924], ["Hf", 0.421, 0.4973, 0.6707], ["O", 0.2887, 0.8775, 0.8533], ["O", 0.4647, 0.9615, 0.4984], ["Hf", 0.9158, 0.9493, 0.8555], ["O", 0.2188, 0.5402, 0.7895], ["O", 0.5781, 0.6237, 0.7595], ["O", 0.1265, 0.1814, 0.6342], ["Hf", 0.5554, 0.2823, 0.6044], ["O", 0.7593, 0.2787, 0.5036], ["Hf", 0.4119, 0.0206, 0.7382], ["Hf", 0.7013, 0.9381, 0.7785], ["Hf", 0.6356, 0.1345, 0.9054], ["Hf", 0.42, 0.5368, 0.7935], ["O", 0.6016, 0.14, 0.6495], ["O", 0.291, 0.5457, 0.9479], ["O", 0.222, 0.4867, 0.5747], ["O", 0.9642, 0.4143, 0.5961], ["O", 0.5405, 0.2002, 0.9553], ["O", 0.6252, 0.1261, 0.4726], ["Hf", 0.1841, 0.4327, 0.8494], ["Hf", 0.8373, 0.4474, 0.6515], ["O", 0.8747, 0.8714, 0.9869], ["O", 0.5744, 0.46, 0.8239], ["O", 0.9401, 0.9737, 0.5012], ["O", 0.3563, 0.383, 0.8347], ["O", 0.85, 0.6223, 0.8037], ["O", 0.8094, 0.2851, 0.685], ["Hf", 0.6873, 0.6968, 0.6892], ["O", 0.5199, 0.8545, 0.7262], ["O", 0.3701, 0.7239, 0.778], ["O", 0.2669, 0.05, 0.7765], ["O", 0.2694, 0.6237, 0.7044], ["O", 0.7023, 0.5181, 0.9565], ["O", 0.0111, 0.7009, 0.9514], ["O", 0.7671, 0.7883, 0.5027], ["O", 0.0226, 0.7849, 0.8379], ["Hf", 0.9235, 0.3111, 0.8674], ["O", 0.3022, 0.2835, 0.4978], ["O", 0.5334, 0.7297, 0.5575], ["O", 0.4041, 0.4332, 0.7379], ["O", 0.6447, 0.8435, 0.6428], ["O", 0.9761, 0.1381, 0.8438], ["O", 0.5125, 0.6565, 0.6704], ["O", 0.2134, 0.299, 0.7498], ["Be", 0.4815, 0.3577, 0.8587], ["O", 0.4587, 0.4788, 0.603], ["Hf", 0.9704, 0.1854, 0.6784], ["Hf", 0.3672, 0.5881, 0.5615], ["Be", 0.6365, 0.1977, 0.5245], ["O", 0.5111, 0.4275, 0.9047], ["O", 0.3729, 0.2278, 0.6093], ["Hf", 0.3765, 0.0281, 0.8437], ["O", 0.7228, 0.0097, 0.9451], ["O", 0.2397, 0.0697, 0.9561], ["O", 0.1211, 0.1284, 0.4732], ["O", 0.0525, 0.3499, 0.812], ["O", 0.041, 0.9683, 0.9024], ["O", 0.5531, 0.3688, 0.6697], ["O", 0.7837, 0.7919, 0.7345], ["Be", 0.3524, 0.3001, 0.7393], ["Hf", 0.7146, 0.0165, 0.6171], ["O", 0.0113, 0.5969, 0.7303], ["Hf", 0.4426, 0.5946, 0.9145], ["Hf", 0.9588, 0.6659, 0.8907], ["O", 0.4619, 0.9614, 0.6026], ["O", 0.73, 0.9977, 0.8491], ["O", 0.6006, 0.8075, 0.8139], ["O", 0.677, 0.0684, 0.735]]}, "definitions": "The barrier for holes is the channel's valence edge less the insulator's, and that for electrons is the insulator's conduction edge less the channel's. By our own rule, the glass's valence edge passes over one filled level for every 20 anions, which in oxides usually puts it 0.2 to 0.7 eV under the highest, and with nitrogen can put it further. Its conduction edge passes over up to as many empty levels that are spread over fewer than ten atoms.", "run_times": ["r²SCAN and HSE06 on the channel's crystal in our DFT code (8 atoms): 26 s on 16 vCPUs (Intel Xeon).", "melt, quench and vibrations of the glass with PET-MAD, 6 runs (98 atoms): 2,570 to 3,251 s each on 4 vCPUs (AMD EPYC).", "r²SCAN relaxation of the glass in our DFT code, 6 runs (98 atoms): 114 to 414 s each on 16 vCPUs (AMD EPYC, Intel Xeon).", "levels of the glass in our DFT code, once with HSE06 and twice with dielectric-dependent PBE0, 6 runs (98 atoms): 385 to 1,327 s each on 16 vCPUs (AMD EPYC, Intel Xeon).", "melt and quench of the insulator on the channel with PET-MAD, 10 runs (216 atoms): 940 to 1,894 s each on 16 vCPUs (AMD EPYC).", "r²SCAN relaxation of the stack in our DFT code, 10 runs (216 atoms): 102 to 387 s each on 16 vCPUs (AMD EPYC, Intel Xeon)."]}